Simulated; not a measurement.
{"formula": "GeV2I6", "space_group": "C2/m", "property": "magnetic ground state among collinear orders", "method": {"name": "r²SCAN+U+rVV10 (U = 1 eV on V)", "program": "dft", "known_error": "On oxides and halides with a U in our tests, it told rightly whether a magnet has a net moment or is an antiferromagnet in 158 of 184, missed measured ordered moments by 0.3 μB on average, and gave an order to 10 of 11 that really have none. Its competing phases and elements may have used any of our builds. Put on one zero, their energies agreed within 0.13 meV per atom in nine of ten, but about one magnetic run in fifty ended in another state."}, "notes": ["The moments are spins alone, and a site's is that within a sphere whose radius is about 0.4 of its atom's shortest bond.", "A label such as I2 counts that element's sites, in the structure's order.", "The values with spin–orbit coupling rest on a further run, with no atom moved and the spins started along c. All the others leave it out.", "In our tests on five chlorides and bromides, the gap in r²SCAN with a U was up to 1.5 eV too narrow."], "caution": "Some of these results are doubtful; see the notes after them.", "structure": {"cell": {"a": 15.392, "b": 4.137, "c": 9.883, "beta": 105.52}, "sites": [["Ge", "2a", 0, 0, 0], ["V", "4i", 0.3328, 0, 0.6655], ["I", "4i", 0.0341, 0, 0.3113], ["I", "4i", 0.3006, 0, 0.3661], ["I", "4i", 0.3565, 0, 0.9641]], "relaxed_in": "r²SCAN+U+rVV10 (U = 1 eV on V)", "starting_structure": "a calculated one from the Alexandria database"}, "values": {"magnetic_order": "ferromagnetic", "kind_of_order_is_decided_in_this_method": false, "net_moment_μB_per_formula_unit": 6.0, "magnetisation_T": 0.23, "site_moments_μB": {"V": 2.71, "I2": -0.03}, "with_spin_orbit": {"sizes_of_spin_moments_μB": {"V": 2.71}, "net_spin_moment_μB_per_formula_unit": 6.0}, "without_it_on_the_same_k_points": {"sizes_of_spin_moments_μB": {"V": 2.71}, "net_spin_moment_μB_per_formula_unit": 6.0}, "list_of_orders": [{"order": "parallel spins", "energy_meV_per_magnetic_atom": 0}, {"order": "spins opposed in none of the V–V pairs at 4.13 Å, all at 6.80 Å and none at 7.21 Å", "energy_meV_per_magnetic_atom": 0.3}, {"order": "spins opposed in none of the V–V pairs at 4.13 Å, none at 6.80 Å and all at 7.21 Å", "energy_meV_per_magnetic_atom": 0.7}, {"order": "spins opposed in none of the V–V pairs at 4.13 Å, all at 6.80 Å and all at 7.21 Å", "energy_meV_per_magnetic_atom": 0.8}]}, "ground_state": {"method": "r²SCAN+U+rVV10", "program": "dft", "energy_above_hull_meV_per_atom": 5}, "notes_on_the_results": {"notes": ["By their coarse meshes of k-points, the list's energies can be several meV off.", "The magnetic order is undecided, since the lowest states are too close to rank with confidence. One of them has opposed spins and no net moment, and the values are for another.", "This is the lowest state found from 19 collinear starts. The list's distances and energies, per V, are from rougher runs with fewer k-points, on the structure relaxed from parallel spins. With the full k-points, and relaxed only where that promised a gain, the best other state lies 0.3 meV per V higher. The gap depends on the order: in r²SCAN+U+rVV10 and on the same k-points, another state, with opposed spins and no net moment, has a gap that is 0.14 eV wider. In the rougher runs, an opposed order at +0.8 meV per V has a gap in r²SCAN+U+rVV10 that is 0.21 eV wider than parallel spins'. The list leaves out further states, from +2.9 up."]}}